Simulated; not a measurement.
{"formula": "RbCl", "space_group": "Fm-3m", "property": "relaxed structure and ground state", "method": {"name": "revPBE+D3", "program": "dft", "in_general": "The crystal is relaxed with density functional theory in a plane-wave PAW code, using revPBE+D3, with spin. That is revPBE, a GGA functional, with the D3(BJ) correction for dispersion forces. DFT starts from a learned potential's guess (PET-MAD or PET-OMat) where that lies near the starting structure, and from the starting structure too where the guess goes far. A few collinear magnetic orders are tried wherever a moment survives, and the relaxation keeps the starting symmetry unless such an order lowers it. All this is at 0 K, for perfectly ordered crystals, without zero-point energy, spin–orbit coupling or a Hubbard U."}, "values": {"volume_Å3_per_atom": 37.03, "density_g_per_cm3": 2.71, "formation_energy_eV_per_atom": -2.128, "band_gap_eV": 5.19, "least_direct_gap_eV": 5.19, "magnetic_order": "none"}, "structure": {"cell": {"a": 6.666}, "sites": [["Rb", "4a", 0, 0, 0], ["Cl", "4b", 0.5, 0.5, 0.5]], "relaxed_in": "revPBE+D3", "starting_structure": "a measured one from the Crystallography Open Database", "before_relaxation": {"space_group": "Fm-3m", "cell": {"a": 6.579}, "sites": [["Rb", "4a", 0, 0, 0], ["Cl", "4b", 0.5, 0.5, 0.5]]}}, "measured": ["Measured at an unlisted temperature: a = 6.579 Å (source paper unknown; COD 9009736). That cell is probably in the old kX units, and so may be 0.2% too short. The relaxed volume is 4.0% larger."], "notes_on_the_results": {"notes": ["Relaxed RbCl: space group Fm-3m, 2 atoms in the primitive cell, 37.03 Å³ per atom, 2.71 g/cm³", "Neighbours: Rb has 6 Cl at 3.33 Å [RbCl₆ octahedron]. Cl has 6 Rb at 3.33 Å.", "Formation energy: −2.128 eV per atom, from bcc Rb (space group Im-3m) and Cl₂ molecules.", "Magnetism: no moments survive from a start with parallel spins.", "Band gap (revPBE+D3): 5.19 eV, direct, at Γ."]}, "run_times": {"this_calculation": ["revPBE+D3 single point (2 atoms, 5×5×5 k-mesh, spin-polarised): 1 s on 4 vCPUs (Intel Xeon).", "revPBE+D3 relaxation, 2 runs (2 atoms): 2 s (5×5×5 k-mesh, 5 steps) and 2 s (8×8×8 k-mesh, 2 steps) on 4 vCPUs (Intel Xeon).", "revPBE+D3 single point with band energies, 2 runs (2 atoms, 5×5×5 k-mesh): 1 s (bands at 2 k-points) and 3 s (bands at 47 k-points) on 4 vCPUs (Intel Xeon).", "s-dftd3, D3 dispersion energies at several volumes (2 atoms): 1 s on 4 vCPUs (AMD EPYC).", "Together these used 40 vCPU-seconds."]}}